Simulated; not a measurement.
{"formula": "TiO2", "space_group": "P4_2/mnm", "property": "a dopant's or impurity's charge states, levels and formation energy", "of": {"defect": "Ru on Ti's site"}, "series": ["Guests on Ti's site in TiO2 (P4_2/mnm)", "Ru on Ti's site in different crystals"], "results": {"r²SCAN": {"method": {"name": "r²SCAN supercell at one k-point, searched from several starting structures in PBEsol, corrected for its size, and set against HSE06's band edges", "program": "VASP 6.6.1 for the supercells and the alignment of the band edges, and our DFT code for the host's permittivities, gap in HSE06 and competing phases, with our own scripts for the search, the relaxations and the size correction", "known_error": "As it's run here, against 33 measured levels of 4d and 5d metals on a site (21 in Si or Ge), this method was 0.18 eV off on average, or 14% of the gap (35% at worst), and mostly too high, where guessing mid-gap is 26% off. Any that it didn't find in the gap (5) count as at its edge. That passed our mark. The tests of the method as it's run here weren't blind: the calculation, and our rules for which values count, were refined after results on those cases had been seen, though nothing was fitted to them. Formation energies were checked only for 8 interstitial 3d metals in Si, and were 0.43 eV (16%) from measured ones on average, and mostly too low.", "formation_energies": "They are VASP's, all lowered by 0.07 eV, which is our DFT code's difference from it on single points at a charge of +1, each with its own elements. That is because VASP's PAW files here are lighter. At a charge of +4 the shifted energy still lies about 0.21 eV above our DFT code's."}, "values": {"host_band_gap_in_HSE06_eV": 3.38, "stable_charges": [4, 3, 2, 1, 0, -1, -2], "transition_levels": [{"charges": "+4/+3", "above_valence_band_eV": 0.43, "below_conduction_band_eV": 2.95}, {"charges": "+3/+2", "above_valence_band_eV": 0.73, "below_conduction_band_eV": 2.65}, {"charges": "+2/+1", "above_valence_band_eV": 0.77, "below_conduction_band_eV": 2.6}, {"charges": "+1/0", "above_valence_band_eV": 1.74, "below_conduction_band_eV": 1.63}, {"charges": "0/-1", "above_valence_band_eV": 2.15, "below_conduction_band_eV": 1.23}, {"charges": "-1/-2", "above_valence_band_eV": 2.47, "below_conduction_band_eV": 0.91}], "formation_energy_with_fermi_level_at_valence_band_top_eV": {"+4": -3.33, "+3": -2.9, "+2": -2.17, "+1": -1.4, "0": 0.34, "-1": 2.49, "-2": 4.97}, "formation_energy_with_fermi_level_in_mid_gap_eV": 0.29, "growth_for_these_energies": {"favours_the_defect": "most", "chemical_potentials_from_elements_at_0_K_eV": {"Ru": 0.0, "Ti": -6.37}, "in_equilibrium_with": ["solid RuO₂ from the Materials Project"]}, "unpaired_electrons": {"+4": 0, "+3": 1, "+2": 2, "+1": 3, "0": 2, "-1": 1, "-2": 0}, "capture_of_a_carrier": {"charge_before": 0, "captures": "hole", "zero_phonon_line_eV": 1.74, "relaxation_energy_eV": 0.82, "mean_phonon_energy_meV": 73, "huang_rhys_factor": 11.2, "classical_barrier_to_nonradiative_capture_eV": 0.26, "emission_peak_if_radiative_eV": 0.93, "emission_width_at_300_K_eV": 0.61}}, "bader_charges": {"method": "Bader's partition of r²SCAN's density in our DFT code, on VASP's structures and spins, in units of e. They are usually much smaller than formal charges.", "by_the_cell's_charge": {"+4": {"guest": 2.52, "atom_that_it_replaces": 2.38, "nearest_neighbours": [{"element": "O", "count": 6, "mean_charge": -0.93, "in_the_perfect_crystal": -1.19}]}, "+3": {"guest": 2.42, "atom_that_it_replaces": 2.38, "nearest_neighbours": [{"element": "O", "count": 6, "mean_charge": -0.99, "in_the_perfect_crystal": -1.19}]}, "+2": {"guest": 2.33, "atom_that_it_replaces": 2.38, "nearest_neighbours": [{"element": "O", "count": 6, "mean_charge": -1.04, "in_the_perfect_crystal": -1.19}]}, "+1": {"guest": 2.21, "atom_that_it_replaces": 2.38, "nearest_neighbours": [{"element": "O", "count": 6, "mean_charge": -1.09, "in_the_perfect_crystal": -1.19}]}, "0": {"guest": 1.94, "atom_that_it_replaces": 2.38, "nearest_neighbours": [{"element": "O", "count": 6, "mean_charge": -1.11, "in_the_perfect_crystal": -1.19}]}, "−1": {"guest": 1.68, "atom_that_it_replaces": 2.38, "nearest_neighbours": [{"element": "O", "count": 6, "mean_charge": -1.12, "in_the_perfect_crystal": -1.19}]}, "−2": {"guest": 1.47, "atom_that_it_replaces": 2.38, "nearest_neighbours": [{"element": "O", "count": 6, "mean_charge": -1.13, "in_the_perfect_crystal": -1.19}]}}}, "second_code": {"method": "Our DFT code repeated the stable states in r²SCAN as single points on VASP's structures and spins, with its own PAW files and its own energies of the elements. It then searched each for a lower electronic state, with the spin free and the atoms held. The structures, the band edges, any change in a larger supercell and any hydrogen-like estimate are taken from the first calculation, so those aren't checked.", "levels_above_valence_band": {"(+4/+3)": {"VASP_eV": 0.43, "dft_eV": 0.51, "difference_as_percent_of_the_gap": 2.5}, "(+3/+2)": {"VASP_eV": 0.73, "dft_eV": 0.8, "difference_as_percent_of_the_gap": 2.1}, "(+2/+1)": {"VASP_eV": 0.77, "dft_eV": 0.83, "difference_as_percent_of_the_gap": 1.7}, "(+1/0)": {"VASP_eV": 1.74, "dft_eV": 1.77, "difference_as_percent_of_the_gap": 0.8}, "(0/−1)": {"VASP_eV": 2.15, "dft_eV": 2.16, "difference_as_percent_of_the_gap": 0.4}, "(−1/−2)": {"VASP_eV": 2.47, "dft_eV": 2.46, "difference_as_percent_of_the_gap": -0.5}}, "formation_energy_from_the_elements_in_mid_gap": {"VASP_eV": 6.72, "dft_eV": 6.66, "difference_as_percent": -1.0}, "search_by_charge": {"+4": "It found no state more than 0.05 eV lower.", "+3": "It found no state more than 0.05 eV lower.", "+2": "It found no state more than 0.05 eV lower.", "+1": "It found no state more than 0.05 eV lower.", "0": "It found no state more than 0.05 eV lower.", "−1": "It found no state more than 0.05 eV lower.", "−2": "It found no state more than 0.05 eV lower."}}, "g0w0": {"method": "Our DFT code ran G₀W₀ from r²SCAN, without spin–orbit coupling, on the host's own cell, with a k-mesh of 5×3×3, and on the defect's closed shells, with the supercell's 78 sites and one k-point. A closed shell's quasiparticle gives the level with the atoms held, and our own code corrects that for the cell's size, taking its charge as a point. VASP's energy of the relaxation that follows is added where an electron leaves, and subtracted where one arrives. A level that takes several electrons at once is the mean of its steps. These levels weren't converged in the cell's size or checked against measurements, and a d or f level can depend strongly on the functional from which G₀W₀ starts.", "host's_gap_eV": 3.14, "levels": {"(+4/+3)": {"r²SCAN's_level_as_percent_of_HSE06's_gap": 13, "doubt": "Our DFT code warned of this quasiparticle, or it mixes several of r²SCAN's orbitals.", "G₀W₀'s_level_above_its_valence_band_eV": 0.15, "as_percent_of_its_gap": 5, "steps": [{"from_charge": 4, "to_charge": 3, "G₀W₀'s_level_with_the_atoms_held_eV": 0.64, "r²SCAN's_relaxation_energy_eV": 0.49}]}, "(−1/−2)": {"r²SCAN's_level_as_percent_of_HSE06's_gap": 73, "G₀W₀'s_level_above_its_valence_band_eV": 2.36, "as_percent_of_its_gap": 75, "steps": [{"from_charge": -2, "to_charge": -1, "G₀W₀'s_level_with_the_atoms_held_eV": 1.95, "r²SCAN's_relaxation_energy_eV": 0.41}]}}}}, "HSE06": {"method": {"name": "HSE06 supercell at one k-point, with the atoms relaxed from where r²SCAN left them after a search in PBEsol, and corrected for its size", "program": "Our DFT code, after the semilocal runs in VASP 6.6.1, with our own scripts for the search, the relaxations and the size correction", "known_error": "As it's run here, against 33 measured levels of 4d and 5d metals on a site (21 in Si or Ge), this method was 0.12 eV off on average, or 10% of the gap (32% at worst), and mostly too high, where guessing mid-gap is 26% off. Any that it didn't find in the gap (6) count as at its edge. That passed our mark. The tests of the method as it's run here weren't blind: the calculation, and our rules for which values count, were refined after results on those cases had been seen, though nothing was fitted to them."}, "values": {"host_band_gap_eV": 3.42, "stable_charges": [4, 3, 2, 1, 0, -1, -2], "transition_levels": [{"charges": "+4/+3", "above_valence_band_eV": 0.16, "below_conduction_band_eV": 3.26}, {"charges": "+3/+2", "above_valence_band_eV": 0.47, "below_conduction_band_eV": 2.94}, {"charges": "+2/+1", "above_valence_band_eV": 0.57, "below_conduction_band_eV": 2.85}, {"charges": "+1/0", "above_valence_band_eV": 1.59, "below_conduction_band_eV": 1.83}, {"charges": "0/-1", "above_valence_band_eV": 2.15, "below_conduction_band_eV": 1.27}, {"charges": "-1/-2", "above_valence_band_eV": 2.72, "below_conduction_band_eV": 0.69}], "capture_of_a_carrier": {"charge_before": 1, "captures": "electron", "zero_phonon_line_eV": 1.83, "relaxation_energy_eV": 0.87, "mean_phonon_energy_meV": 79, "huang_rhys_factor": 11.0, "classical_barrier_to_nonradiative_capture_eV": 0.26, "emission_peak_if_radiative_eV": 0.96, "emission_width_at_300_K_eV": 0.65}}}, "DD-RSH-CAM": {"method": {"name": "DD-RSH-CAM supercell at one k-point, with the atoms relaxed from where r²SCAN left them after a search in PBEsol, and corrected for its size", "program": "Our DFT code, after the semilocal runs in VASP 6.6.1, with our own scripts for the search, the relaxations and the size correction", "known_error": "As it's run here, against 31 measured levels of 4d and 5d metals on a site (21 in Si or Ge), this method was 0.17 eV off on average, or 13% of the gap (32% at worst), and mostly too high, where guessing mid-gap is 25% off. Any that it didn't find in the gap (6) count as at its edge. That passed our mark. It gave no value for 2 more. The tests of the method as it's run here weren't blind: the calculation, and our rules for which values count, were refined after results on those cases had been seen, though nothing was fitted to them."}, "values": {"host_band_gap_eV": 4.12, "stable_charges": [3, 2, 1, 0, -1, -2], "transition_levels": [{"charges": "+3/+2", "above_valence_band_eV": 0.85, "below_conduction_band_eV": 3.26}, {"charges": "+2/+1", "above_valence_band_eV": 0.88, "below_conduction_band_eV": 3.24}, {"charges": "+1/0", "above_valence_band_eV": 1.85, "below_conduction_band_eV": 2.26}, {"charges": "0/-1", "above_valence_band_eV": 2.45, "below_conduction_band_eV": 1.67}, {"charges": "-1/-2", "above_valence_band_eV": 3.18, "below_conduction_band_eV": 0.94}], "capture_of_a_carrier": {"charge_before": 1, "captures": "electron", "zero_phonon_line_eV": 2.26, "relaxation_energy_eV": 0.92, "mean_phonon_energy_meV": 81, "huang_rhys_factor": 11.3, "classical_barrier_to_nonradiative_capture_eV": 0.5, "emission_peak_if_radiative_eV": 1.35, "emission_width_at_300_K_eV": 0.67}}}}, "agreement": "The functionals r²SCAN, HSE06 and DD-RSH-CAM agree that this defect can turn positive (a donor level) or negative (an acceptor level), but not on its charges: in r²SCAN and HSE06 it is stable at a charge of +4, +3, +2, +1, 0, −1 and −2; in DD-RSH-CAM at +3, +2, +1, 0, −1 and −2. A level counts here however deep it is, and needn't dope the crystal. Of the levels that can be compared, (+3/+2) differs most: r²SCAN, HSE06 and DD-RSH-CAM put it 22%, 14% and 21% of the way up their gaps, and differ by 8% of the gap. These results aren't independent: the hybrids start from r²SCAN's structures and spins, or from each other's, and try no other charge, and r²SCAN takes HSE06's band edges.", "formation_energy_from_the_elements_in_mid_gap": {"about": "The guest comes from its element at 0 K, and any atom that it replaces returns to its own, so no compound limits their chemical potentials. The Fermi level is in the middle of HSE06's gap, and each method has its own lowest charge there. The elements have r²SCAN's structures and magnetic orders in each method, but for weak moments and moves worth under 0.05 eV, and any change that r²SCAN found in a larger supercell is added in each. Unless it's noted otherwise, the r²SCAN and rev-vdW-DF2 values are VASP's, shifted by our DFT code's difference from it on single points in r²SCAN. The HSE06 value comes from the same code and supercells as its levels, with no dispersion forces. The rev-vdW-DF2 value comes from single points in VASP on r²SCAN's structures and spins, at each charge within 0.5 eV of the lowest in r²SCAN. HSE06's and rev-vdW-DF2's formation energies haven't been checked against measurements. The charge in mid-gap is +1 in r²SCAN, 0 in HSE06, 0 in rev-vdW-DF2. HSE06's value rests on elemental Ru and Ti, and a hybrid is poorly suited to a metal with partly filled d bands.", "r²SCAN": {"program": "VASP, shifted towards our DFT code", "charge": 1, "energy_eV": 6.66}, "HSE06": {"program": "our DFT code", "charge": 0, "energy_eV": 6.56, "by_charge_with_fermi_level_at_valence_band_top_eV": {"+4": 3.76, "+3": 3.92, "+2": 4.4, "+1": 4.97, "0": 6.56, "−1": 8.71, "−2": 11.43}}, "rev-vdW-DF2": {"program": "VASP, shifted towards our DFT code", "charge": 0, "energy_eV": 6.7}, "agreement": {"on_the_sign": "they agree", "spread_eV": 0.14, "spread_as_percent_of_the_mean_size": 2}}, "explaining_quantities": {"about": "These are for the first supercell, and the charges that came out stable, except those whose energy is only an estimate. Each functional relaxes from the last one's structure, and stops once it's predicted to gain under 8 meV more (16 in r²SCAN, after its first step), so distances may be a few hundredths of an Å off its own minimum, or still the last one's. One k-point can split bonds that should be equal, by as much as 6% for a soft centre in a narrow gap, and so a splitting of that size doesn't show a real distortion. A guest's move off its site may be false too. Orbitals are Kohn–Sham ones at the supercell's one k-point, which misses the band edges, and count from that functional's own valence-band top with no correction for the cell's charge, so they aren't transition levels. The nearest atoms needn't all be bonded.", "host_band_edges_on_r²SCAN's_structure_with_the_mean_potentials_aligned": {"r²SCAN": {"valence_band_top_eV": 0.0, "conduction_band_bottom_eV": 2.19}, "HSE06": {"valence_band_top_eV": -0.63, "conduction_band_bottom_eV": 2.75}}, "r²SCAN": {"moments_and_shares": "within VASP's atomic spheres", "nearest_atoms_of_the_replaced_atom_Å": {"O": [1.95, 1.95, 1.95, 1.95, 1.98, 1.98]}, "by_charge": {"+4": {"no_atom_moved_in_this_functional": true, "nearest_atoms_Å": {"O": [1.83, 1.84, 1.84, 1.84, 1.9, 1.91]}, "guest_off_its_site_Å": 0.01, "largest_move_of_a_host_atom_Å": 0.15, "the_cell's_moment_μB": 0, "highest_filled_orbital": {"eV": -0.15, "percent_on_the_guest": 1}, "lowest_empty_orbital": {"eV": 0.07, "percent_on_the_guest": 46}}, "+3": {"no_atom_moved_in_this_functional": true, "nearest_atoms_Å": {"O": [1.88, 1.88, 1.88, 1.88, 1.89, 1.89]}, "guest_off_its_site_Å": 0.0, "largest_move_of_a_host_atom_Å": 0.1, "the_cell's_moment_μB": 1, "moment_on_the_guest_μB": 0.77, "highest_filled_orbital": {"eV": -0.14, "percent_on_the_guest": 1}, "lowest_empty_orbital": {"eV": 0.23, "percent_on_the_guest": 43}}, "+2": {"no_atom_moved_in_this_functional": true, "nearest_atoms_Å": {"O": [1.87, 1.87, 1.92, 1.92, 1.94, 1.94]}, "guest_off_its_site_Å": 0.0, "largest_move_of_a_host_atom_Å": 0.09, "the_cell's_moment_μB": 2, "moment_on_the_guest_μB": 1.39, "highest_filled_orbital": {"eV": -0.06, "percent_on_the_guest": 32}, "lowest_empty_orbital": {"eV": 0.34, "percent_on_the_guest": 45}}, "+1": {"nearest_atoms_Å": {"O": [1.94, 1.94, 1.94, 1.94, 1.96, 1.96]}, "guest_off_its_site_Å": 0.0, "largest_move_of_a_host_atom_Å": 0.05, "the_cell's_moment_μB": 3, "moment_on_the_guest_μB": 2.03, "highest_filled_orbital": {"eV": -0.04, "percent_on_the_guest": 35}, "lowest_empty_orbital": {"eV": 1.34, "percent_on_the_guest": 68}}, "0": {"nearest_atoms_Å": {"O": [1.95, 1.95, 2.01, 2.01, 2.02, 2.01]}, "guest_off_its_site_Å": 0.0, "largest_move_of_a_host_atom_Å": 0.07, "the_cell's_moment_μB": 2, "moment_on_the_guest_μB": 1.48, "highest_filled_orbital": {"eV": 0.81, "percent_on_the_guest": 68}, "lowest_empty_orbital": {"eV": 1.64, "percent_on_the_guest": 66}}, "-1": {"nearest_atoms_Å": {"O": [2.0, 2.0, 2.03, 2.03, 2.04, 2.04]}, "guest_off_its_site_Å": 0.0, "largest_move_of_a_host_atom_Å": 0.11, "the_cell's_moment_μB": 1, "moment_on_the_guest_μB": 0.83, "highest_filled_orbital": {"eV": 1.37, "percent_on_the_guest": 69}, "lowest_empty_orbital": {"eV": 1.97, "percent_on_the_guest": 59}}, "-2": {"nearest_atoms_Å": {"O": [2.02, 2.03, 2.05, 2.05, 2.05, 2.05]}, "guest_off_its_site_Å": 0.0, "largest_move_of_a_host_atom_Å": 0.15, "the_cell's_moment_μB": 0, "highest_filled_orbital": {"eV": 1.67, "percent_on_the_guest": 66}, "lowest_empty_orbital": {"eV": 2.42, "percent_on_the_guest": 0}}}}, "HSE06": {"moments_and_shares": "Hirshfeld's and Voronoi's, in our DFT code", "nearest_atoms_of_the_replaced_atom_Å": {"O": [1.94, 1.94, 1.94, 1.94, 1.99, 1.99]}, "by_charge": {"+4": {"nearest_atoms_Å": {"O": [1.8, 1.8, 1.8, 1.8, 1.89, 1.92]}, "guest_off_its_site_Å": 0.01, "largest_move_of_a_host_atom_Å": 0.18, "the_cell's_moment_μB": 0, "highest_filled_orbital": {"eV": -0.13, "percent_on_the_guest": 0}, "lowest_empty_orbital": {"eV": 1.0, "percent_on_the_guest": 43}}, "+3": {"nearest_atoms_Å": {"O": [1.86, 1.86, 1.87, 1.87, 1.88, 1.88]}, "guest_off_its_site_Å": 0.0, "largest_move_of_a_host_atom_Å": 0.13, "the_cell's_moment_μB": 1, "moment_on_the_guest_μB": 0.77, "highest_filled_orbital": {"eV": -0.11, "percent_on_the_guest": 0}, "lowest_empty_orbital": {"eV": 1.17, "percent_on_the_guest": 37}}, "+2": {"nearest_atoms_Å": {"O": [1.84, 1.84, 1.93, 1.93, 1.94, 1.94]}, "guest_off_its_site_Å": 0.0, "largest_move_of_a_host_atom_Å": 0.13, "the_cell's_moment_μB": 2, "moment_on_the_guest_μB": 1.41, "highest_filled_orbital": {"eV": -0.11, "percent_on_the_guest": 0}, "lowest_empty_orbital": {"eV": 1.36, "percent_on_the_guest": 38}}, "+1": {"nearest_atoms_Å": {"O": [1.93, 1.92, 1.92, 1.92, 1.96, 1.96]}, "guest_off_its_site_Å": 0.0, "largest_move_of_a_host_atom_Å": 0.06, "the_cell's_moment_μB": 3, "moment_on_the_guest_μB": 2.03, "highest_filled_orbital": {"eV": -0.1, "percent_on_the_guest": 0}, "lowest_empty_orbital": {"eV": 2.62, "percent_on_the_guest": 61}}, "0": {"nearest_atoms_Å": {"O": [1.94, 1.94, 2.0, 2.0, 2.0, 2.0]}, "guest_off_its_site_Å": 0.0, "largest_move_of_a_host_atom_Å": 0.06, "the_cell's_moment_μB": 2, "moment_on_the_guest_μB": 1.48, "highest_filled_orbital": {"eV": 0.6, "percent_on_the_guest": 60}, "lowest_empty_orbital": {"eV": 3.0, "percent_on_the_guest": 55}}, "-1": {"nearest_atoms_Å": {"O": [2.0, 2.0, 2.04, 2.04, 2.05, 2.05]}, "guest_off_its_site_Å": 0.0, "largest_move_of_a_host_atom_Å": 0.11, "the_cell's_moment_μB": 1, "moment_on_the_guest_μB": 0.82, "highest_filled_orbital": {"eV": 1.3, "percent_on_the_guest": 61}, "lowest_empty_orbital": {"eV": 3.4, "percent_on_the_guest": 43}}, "-2": {"nearest_atoms_Å": {"O": [2.05, 2.05, 2.07, 2.07, 2.07, 2.07]}, "guest_off_its_site_Å": 0.0, "largest_move_of_a_host_atom_Å": 0.16, "the_cell's_moment_μB": 0, "highest_filled_orbital": {"eV": 1.88, "percent_on_the_guest": 64}, "lowest_empty_orbital": {"eV": 3.59, "percent_on_the_guest": 0}}}}, "DD-RSH-CAM": {"moments_and_shares": "Hirshfeld's and Voronoi's, in our DFT code", "nearest_atoms_of_the_replaced_atom_Å": {"O": [1.94, 1.94, 1.94, 1.94, 1.99, 1.99]}, "by_charge": {"+3": {"nearest_atoms_Å": {"O": [1.83, 1.83, 1.95, 1.95, 1.99, 1.99]}, "guest_off_its_site_Å": 0.11, "largest_move_of_a_host_atom_Å": 0.22, "the_cell's_moment_μB": 1, "moment_on_the_guest_μB": 1.9, "highest_filled_orbital": {"eV": -0.1, "percent_on_the_guest": 0}, "lowest_empty_orbital": {"eV": 2.65, "percent_on_the_guest": 5}}, "+2": {"nearest_atoms_Å": {"O": [1.83, 1.92, 1.93, 1.95, 1.95, 1.99]}, "guest_off_its_site_Å": 0.08, "largest_move_of_a_host_atom_Å": 0.23, "the_cell's_moment_μB": 2, "moment_on_the_guest_μB": 2.03, "highest_filled_orbital": {"eV": -0.09, "percent_on_the_guest": 0}, "lowest_empty_orbital": {"eV": 2.75, "percent_on_the_guest": 5}}, "+1": {"nearest_atoms_Å": {"O": [1.92, 1.92, 1.92, 1.92, 1.96, 1.96]}, "guest_off_its_site_Å": 0.0, "largest_move_of_a_host_atom_Å": 0.06, "the_cell's_moment_μB": 3, "moment_on_the_guest_μB": 2.15, "highest_filled_orbital": {"eV": -0.08, "percent_on_the_guest": 0}, "lowest_empty_orbital": {"eV": 3.23, "percent_on_the_guest": 53}}, "0": {"nearest_atoms_Å": {"O": [1.95, 1.95, 2.0, 2.0, 2.0, 2.0]}, "guest_off_its_site_Å": 0.0, "largest_move_of_a_host_atom_Å": 0.06, "the_cell's_moment_μB": 2, "moment_on_the_guest_μB": 1.56, "highest_filled_orbital": {"eV": 0.46, "percent_on_the_guest": 60}, "lowest_empty_orbital": {"eV": 3.68, "percent_on_the_guest": 56}}, "-1": {"nearest_atoms_Å": {"O": [2.01, 2.01, 2.04, 2.04, 2.04, 2.04]}, "guest_off_its_site_Å": 0.0, "largest_move_of_a_host_atom_Å": 0.1, "the_cell's_moment_μB": 1, "moment_on_the_guest_μB": 0.85, "highest_filled_orbital": {"eV": 1.21, "percent_on_the_guest": 61}, "lowest_empty_orbital": {"eV": 4.17, "percent_on_the_guest": 39}}, "-2": {"nearest_atoms_Å": {"O": [2.06, 2.06, 2.07, 2.07, 2.07, 2.07]}, "guest_off_its_site_Å": 0.0, "largest_move_of_a_host_atom_Å": 0.14, "the_cell's_moment_μB": 0, "highest_filled_orbital": {"eV": 1.95, "percent_on_the_guest": 67}, "lowest_empty_orbital": {"eV": 4.26, "percent_on_the_guest": 0}}}}}, "structure": {"host": {"relaxed_in": "r²SCAN", "relaxed_by": "our DFT code", "cell": {"a": 4.596, "c": 2.953}, "sites": [["Ti", "2a", 0, 0, 0], ["O", "4f", 0.3046, 0.3046, 0]], "starting_structure": "a measured one from the Crystallography Open Database"}, "defect_in_r²SCAN": {"supercell_vectors_Å": [[9.193, 0.0, -2.953], [0.0, 4.596, -8.859], [4.596, 9.193, 0.0]], "the_16_nearest_atoms_from_the_guest_by_charge_Å": {"+4": [["O", -0.89, 0.89, 1.33], ["O", 0.88, -0.9, -1.34], ["O", -0.9, 0.88, -1.34], ["O", 0.89, -0.89, 1.34], ["O", 1.34, 1.34, 0.0], ["O", -1.35, -1.35, 0.0], ["Ti", 0.0, 0.0, -3.08], ["Ti", 0.01, -0.01, 3.08], ["O", -1.39, 3.19, 0.0], ["O", -3.2, 1.39, 0.0], ["O", 1.39, -3.2, 0.0], ["O", 3.2, -1.4, -0.01], ["O", 1.38, 1.37, -2.92], ["O", 1.38, 1.37, 2.92], ["O", -1.38, -1.39, 2.92], ["O", -1.38, -1.39, -2.92]], "+3": [["O", 1.33, 1.33, 0.0], ["O", -1.33, -1.33, 0.0], ["O", 0.88, -0.89, -1.41], ["O", -0.88, 0.89, 1.41], ["O", -0.89, 0.88, -1.41], ["O", 0.89, -0.88, 1.41], ["Ti", 0.0, 0.0, -3.05], ["Ti", 0.01, -0.01, 3.05], ["O", -1.39, 3.2, 0.0], ["O", 1.39, -3.2, 0.0], ["O", -3.2, 1.4, 0.0], ["O", 3.21, -1.4, 0.0], ["O", 1.39, 1.39, -2.93], ["O", -1.39, -1.39, 2.93], ["O", 1.39, 1.39, 2.93], ["O", -1.39, -1.39, -2.93]], "+2": [["O", 0.88, -0.88, -1.4], ["O", -0.88, 0.88, 1.4], ["O", 1.36, 1.36, 0.0], ["O", -1.36, -1.36, 0.0], ["O", -0.9, 0.91, -1.46], ["O", 0.91, -0.91, 1.46], ["Ti", -0.03, 0.02, -3.03], ["Ti", 0.03, -0.02, 3.03], ["O", -1.39, 3.2, 0.01], ["O", 1.39, -3.2, -0.01], ["O", -3.2, 1.4, 0.0], ["O", 3.2, -1.4, -0.01], ["O", 1.4, 1.38, -2.94], ["O", -1.4, -1.38, 2.94], ["O", 1.39, 1.4, 2.94], ["O", -1.39, -1.4, -2.94]], "+1": [["O", 0.9, -0.9, 1.47], ["O", -0.9, 0.9, -1.47], ["O", 0.9, -0.9, -1.47], ["O", -0.9, 0.9, 1.47], ["O", 1.39, 1.39, 0.0], ["O", -1.39, -1.39, 0.0], ["Ti", 0.0, -0.01, -2.99], ["Ti", 0.0, 0.0, 2.99], ["O", -1.4, 3.2, 0.0], ["O", -3.2, 1.4, 0.0], ["O", 1.4, -3.2, 0.0], ["O", 3.2, -1.4, 0.0], ["O", 1.4, 1.4, 2.95], ["O", 1.4, 1.4, -2.95], ["O", -1.4, -1.4, -2.95], ["O", -1.4, -1.4, 2.95]], "0": [["O", 1.38, 1.37, 0.0], ["O", -1.38, -1.38, 0.0], ["O", -0.93, 0.93, -1.53], ["O", 0.93, -0.93, -1.52], ["O", 0.93, -0.93, 1.53], ["O", -0.93, 0.93, 1.53], ["Ti", 0.01, -0.01, -2.91], ["Ti", 0.0, 0.0, 2.91], ["O", -1.41, 3.2, 0.0], ["O", -3.2, 1.41, 0.0], ["O", 3.2, -1.41, 0.0], ["O", 1.4, -3.2, 0.0], ["O", 1.4, 1.39, -2.95], ["O", 1.4, 1.4, 2.95], ["O", -1.4, -1.4, 2.95], ["O", -1.4, -1.4, -2.95]], "-1": [["O", -1.41, -1.41, 0.0], ["O", 1.41, 1.41, 0.0], ["O", 0.95, -0.95, -1.52], ["O", -0.95, 0.95, 1.52], ["O", 0.96, -0.96, 1.53], ["O", -0.96, 0.96, -1.53], ["Ti", 0.0, -0.01, 2.84], ["Ti", 0.0, 0.01, -2.84], ["O", 1.42, -3.21, 0.0], ["O", -1.42, 3.21, 0.0], ["O", -3.21, 1.42, 0.0], ["O", 3.21, -1.42, 0.0], ["O", -1.4, -1.39, 2.94], ["O", 1.4, 1.39, -2.94], ["O", -1.4, -1.4, -2.95], ["O", 1.4, 1.4, 2.95]], "-2": [["O", -1.43, -1.43, 0.0], ["O", 1.43, 1.43, 0.0], ["O", 0.97, -0.97, 1.52], ["O", -0.97, 0.97, -1.52], ["O", 0.97, -0.97, -1.53], ["O", -0.97, 0.97, 1.53], ["Ti", 0.0, -0.01, 2.8], ["Ti", 0.01, 0.01, -2.8], ["O", 1.42, -3.22, 0.0], ["O", -1.42, 3.22, 0.0], ["O", -3.22, 1.42, 0.0], ["O", 3.22, -1.42, 0.0], ["O", -1.4, -1.39, 2.93], ["O", 1.4, 1.4, -2.93], ["O", -1.4, -1.4, -2.95], ["O", 1.4, 1.4, 2.95]]}}}, "notes": {"on all the methods": ["Charges from +4 to −4 were calculated, in a supercell of 78 atoms whose images lie 9.7 Å apart. There, at one mean-value k-point, away from Γ, VASP relaxed 68 defect structures with PBEsol, and then, with r²SCAN, the best at each charge that the defect held. A relaxation stops, often at its first step in the second functional, once it is predicted to gain under 4 meV more in the first or 8 meV in the second (16 after its first step), and that gain is counted. One that runs out of steps may have up to 50 meV left. The size correction (after Kumagai and Oba) uses a static permittivity of over 200. Of the structures in PBEsol, 28 began from random distortions, at charges of +4, +3, +2, +1, 0, −1 and −2. Where PBEsol left other forms near the best there, the lowest few were relaxed in r²SCAN too. That stage found no clearly lower state that is counted.", "With r²SCAN, VASP also ran the states that are stable or nearly so in a larger supercell, of 192 atoms whose images lie 13.0 Å apart, but not every run there finished and came to rest. So they all keep the first cell's energies.", "Only the nearest neighbours are listed, so longer bonds may be left out.", "Every value leaves out spin–orbit coupling, which in r²SCAN hardly changes the host's gap.", "The host was relaxed with its symmetry kept. On a coarser k-mesh that both codes took, VASP's gap with the supercell's PAW files differs from our DFT code's in HSE06 by −0.077 eV (−2.3%), and in DD-RSH-CAM by −0.083 eV (−2.1%). The conduction-band bottom is set by our DFT code's gap, so depths below it from VASP's cells would change by as much against VASP's own.", "DD-RSH-CAM's share of exact exchange comes from the electronic permittivity in r²SCAN, and wasn't made self-consistent. Fitted to the screening in the random-phase approximation on r²SCAN's bands, its inverse range is 1.44 Å⁻¹.", "The search can still miss a lower structure. In 91 settled defects of a random sample, twelve further random starting structures at each charge that they held lowered the least energy at some Fermi level by over 0.1 eV in 11, in r²SCAN's first supercell. The median of those falls was 0.4 eV (17% of the gap), and the largest 1.9 eV. Counting unstable charges too, 27 of 424 states fell by over 0.1 eV. This record's values include no such further random structures.", "To scale any error here, 0.1 eV is 3% of this crystal's gap in HSE06. The tests and other runs of ours that the methods' notes cite mostly used earlier builds of the programs."], "on r²SCAN": ["Aligned by the mean electrostatic potential, HSE06's valence-band top lies 0.63 eV below r²SCAN's, and its conduction-band bottom 0.56 eV above r²SCAN's, whose gap is 2.19 eV with the supercell's settings. Unless it is said below, a deep level stays put while those edges move, so its depth changes by that edge's shift.", "At a charge of −2, it has 6 O at 2.02 to 2.05 Å, where Ti had 6 O at 1.95 to 1.98 Å. At a charge of −1, with one unpaired electron and 80% of the atoms' spin on one Ru, it has 6 O at 2.00 to 2.04 Å, where Ti had 6 O at 1.95 to 1.98 Å. At a charge of 0, with two unpaired electrons and 76% of the atoms' spin on one Ru, it has 6 O at 1.95 to 2.02 Å, where Ti had 6 O at 1.95 to 1.98 Å. At a charge of +1, with three unpaired electrons and 71% of the atoms' spin on one Ru, it has 6 O at 1.95 Å, where Ti had 6 O at 1.95 to 1.98 Å. At a charge of +2, with two unpaired electrons and 71% of the atoms' spin on one Ru, it has 6 O at 1.87 to 1.94 Å, where Ti had 6 O at 1.95 to 1.98 Å.", "At a charge of 0 the defect can capture a hole from the valence-band top, which frees 1.74 eV. The atoms then move, by 1.3 amu^½ Å in mass-weighted distance, and give 0.82 eV to phonons, so the emission peaks at 0.93 eV. Of that relaxation, 0.30 eV is the correction for the cell's size, mostly for the ions' polarisation beyond it. The motion and its forces are only those within the cell. By the forces that set off that motion, the phonons' mean energy is 73 meV, and so the Huang–Rhys factor is 11. That makes the band 0.57 eV wide at half its height in the cold, and 0.61 eV at 300 K. The two states' parabolas cross 0.26 eV up, which is the classical barrier to capture without light. Any error in HSE06's gap passes into these energies. Stiff modes rule the phonons' mean energy, so the Huang–Rhys factor is a lower bound. This isn't the light of a transition within Ru's own d or f shells, which wasn't calculated. In our tests of an earlier version of this method in GaN, emission peaks were 0.15 to 0.9 eV too low, or 4 to 26% of its gap.", "Where Ru has a partly filled d or f shell, its levels are less sure, since r²SCAN misplaces such a shell.", "O₂ is taken as no richer than at 1000 K and 1 bar, and all else is at 0 K. With the Fermi level less than 1.40 eV above the valence-band top, or less than 0.89 eV below the conduction-band bottom, its energy is below zero, so it would form until it had pushed the Fermi level back.", "The level (+4/+3) lies inside r²SCAN's own valence band, and would leave the gap if it moved with that edge to HSE06's. The charge +2 is stable by only 0.02 eV, which is within this method's error, so it may not be stable at all. Its structure at a charge of +4 and +3 isn't described here, and may differ by bonds that are broken or made. In such a compound of Ti, HSE06's gap may be too wide as well as too narrow, and the levels' depths err with it. The edges' error also passes into the formation energies of charged states, and of those with a shallow or localised carrier.", "The chemical potentials rest on energies at 0 K in r²SCAN, by our DFT code, of the elements, the host and any competing phases, each relaxed within its symmetry and searched for lower magnetic states in small cells. Those phases were picked from lists of known and predicted crystals by earlier calculations and learned potentials' estimates, so one may have been missed. Unmeasured cells that seem to be only the host with a little of the guest weren't counted.", "The formation energy depends only on the difference between the two chemical potentials, and other pairs may give the same."], "on HSE06": ["Our DFT code then relaxed the perfect cell and seven of the defect's structures in HSE06, on the same lattice. The perfect cell's atoms moved by up to 0.02 Å, which gained 0.06 eV, and the defect's structures were given the same moves beforehand. The valence-band top and the gap of 3.42 eV are HSE06's by our DFT code for the crystal's own cell, whose atoms were relaxed likewise, but on a k-mesh and with its symmetry kept. That widened the gap by 0.04 eV.", "At each structure's end our DFT code searched for a lower electronic state, with the net spin free. The atoms were held in that search, so it can miss a state that is lower only once they have moved. For the states that count it found none more than 0.03 eV lower.", "As the Fermi level rises through the gap, the defect's charge goes from +4 to +3, then +2, then +1, then 0, then −1, then −2. (+4/+3) lies 0.16 eV above the valence-band top and 3.26 eV below the conduction-band bottom. (+3/+2) lies 0.47 eV above the valence-band top and 2.94 eV below the conduction-band bottom. (+2/+1) lies 0.57 eV above the valence-band top and 2.85 eV below the conduction-band bottom. (+1/0) lies 1.59 eV above the valence-band top and 1.83 eV below the conduction-band bottom. (0/−1) lies 2.15 eV above the valence-band top and 1.27 eV below the conduction-band bottom. (−1/−2) lies 2.72 eV above the valence-band top and 0.69 eV below the conduction-band bottom.", "Counting from the valence-band top, the study from r²SCAN's energies, in HSE06's gap of 3.38 eV on r²SCAN's structure, has (+4/+3) at 0.43 eV; (+3/+2) at 0.73 eV; (+2/+1) at 0.77 eV; (+1/0) at 1.74 eV; (0/−1) at 2.15 eV; (−1/−2) at 2.47 eV.", "At a charge of −2, it has 6 O at 2.06 Å, where Ti had 6 O at 1.94 to 1.99 Å. At a charge of −1, with one unpaired electron and 82% of the atoms' spin on one Ru, it has 6 O at 2.00 to 2.05 Å, where Ti had 6 O at 1.94 to 1.99 Å. At a charge of 0, with two unpaired electrons and 74% of the atoms' spin on one Ru, it has 6 O at 1.94 to 2.00 Å, where Ti had 6 O at 1.94 to 1.99 Å. At a charge of +1, with three unpaired electrons and 68% of the atoms' spin on one Ru, it has 6 O at 1.92 to 1.96 Å, where Ti had 6 O at 1.94 to 1.99 Å. At a charge of +2, with two unpaired electrons and 70% of the atoms' spin on one Ru, it has 6 O at 1.84 to 1.94 Å, where Ti had 6 O at 1.94 to 1.99 Å.", "The defect's own relaxation in HSE06 gained 0.16 eV at +4, 0.09 eV at +3, 0.06 eV at +2, 0.02 eV at +1, 0.02 eV at 0, 0.03 eV at −1 and 0.07 eV at −2.", "At a charge of +1 the defect can capture an electron from the conduction-band bottom, which frees 1.83 eV. The atoms then move, by 1.3 amu^½ Å in mass-weighted distance, and give 0.87 eV to phonons, so the emission peaks at 0.96 eV. Of that relaxation, 0.28 eV is the correction for the cell's size, mostly for the ions' polarisation beyond it. The motion and its forces are only those within the cell. By the forces that set off that motion, the phonons' mean energy is 79 meV, and so the Huang–Rhys factor is 11. That makes the band 0.62 eV wide at half its height in the cold, and 0.65 eV at 300 K. The two states' parabolas cross 0.26 eV up, which is the classical barrier to capture without light. Any error in HSE06's gap passes into these energies. Stiff modes rule the phonons' mean energy, so the Huang–Rhys factor is a lower bound. This isn't the light of a transition within Ru's own d or f shells, which wasn't calculated. This hybrid's light, as it's calculated here, wasn't checked against measurement.", "Where Ru has a partly filled d or f shell, its levels are less sure, since its starting structures and spins come from semilocal functionals, and a hybrid too can misplace such a shell. That near the valence-band top, and at so high a charge, (+4/+3) may not lie in the gap at all, given the error of the correction for the cell's size.", "The charge +2 is stable by only 0.05 eV, which is within this method's error, so it may not be stable at all. In such a compound of Ti, HSE06's gap may be too wide as well as too narrow, and the levels' depths err with it."], "on DD-RSH-CAM": ["Our DFT code then relaxed the perfect cell and seven of the defect's structures in DD-RSH-CAM, on the same lattice. The perfect cell's atoms moved by up to 0.02 Å, which gained 0.12 eV, and the defect's structures were given the same moves beforehand. The valence-band top and the gap of 4.12 eV are DD-RSH-CAM's by our DFT code for the crystal's own cell, whose atoms were relaxed likewise, but on a k-mesh and with its symmetry kept. That widened the gap by 0.07 eV. DD-RSH-CAM's share of exact exchange falls from 100% at short range to 14% at long range, which is the inverse of the crystal's electronic permittivity, and is half way between at 0.3 Å. Where a band edge is made of d levels whose shell isn't full, DD-RSH-CAM's gap can be far too wide: by 1 to 3 eV in the monoxides from MnO to NiO (Liu et al., 2020, J. Phys.: Condens. Matter 32, 015502). In our tests it is 0.7 eV too wide in TiO₂, whose shell is empty, and in LiCoO₂, whose cobalt has no moment, it is 6.5 eV where HSE06 gives 4.2.", "At each structure's end our DFT code searched for a lower electronic state, with the net spin free. The atoms were held in that search, so it can miss a state that is lower only once they have moved. At a charge of +4 it found a state 0.38 eV lower, with a net moment of 0.0 μB, which isn't counted, since the host's atoms take moments in it.", "As the Fermi level rises through the gap, the defect's charge goes from +3 to +2, then +1, then 0, then −1, then −2. (+3/+2) lies 0.85 eV above the valence-band top and 3.26 eV below the conduction-band bottom. (+2/+1) lies 0.88 eV above the valence-band top and 3.24 eV below the conduction-band bottom. (+1/0) lies 1.85 eV above the valence-band top and 2.26 eV below the conduction-band bottom. (0/−1) lies 2.45 eV above the valence-band top and 1.67 eV below the conduction-band bottom. (−1/−2) lies 3.18 eV above the valence-band top and 0.94 eV below the conduction-band bottom.", "Counting from the valence-band top, the study from r²SCAN's energies, in HSE06's gap of 3.4 eV, has (+4/+3) at 0.43 eV; (+3/+2) at 0.73 eV; (+2/+1) at 0.77 eV; (+1/0) at 1.74 eV; (0/−1) at 2.15 eV; (−1/−2) at 2.47 eV. That puts (+4/+3) 2.95 eV, (+3/+2) 2.65 eV, (+2/+1) 2.61 eV, (+1/0) 1.63 eV, (0/−1) 1.23 eV and (−1/−2) 0.90 eV below HSE06's conduction-band bottom.", "At a charge of −2, it has 6 O at 2.07 Å, where Ti had 6 O at 1.94 to 2.00 Å. At a charge of −1, with one unpaired electron and 85% of the atoms' spin on one Ru, it has 6 O at 2.01 to 2.04 Å, where Ti had 6 O at 1.94 to 2.00 Å. At a charge of 0, with two unpaired electrons and 77% of the atoms' spin on one Ru, it has 6 O at 1.95 to 2.00 Å, where Ti had 6 O at 1.94 to 2.00 Å. At a charge of +1, with three unpaired electrons and 71% of the atoms' spin on one Ru, it has 6 O at 1.92 to 1.96 Å, where Ti had 6 O at 1.94 to 2.00 Å. At a charge of +2, with two unpaired electrons and 75% of the atoms' spin on one Ru and one O, it has 6 O at 1.83 to 1.99 Å, where Ti had 6 O at 1.94 to 2.00 Å.", "The defect's own relaxation in DD-RSH-CAM gained 0.25 eV at +4, 0.75 eV at +3, 0.39 eV at +2, 0.02 eV at +1, 0.02 eV at 0, 0.04 eV at −1 and 0.13 eV at −2.", "At a charge of +1 the defect can capture an electron from the conduction-band bottom, which frees 2.26 eV. The atoms then move, by 1.2 amu^½ Å in mass-weighted distance, and give 0.92 eV to phonons, so the emission peaks at 1.35 eV. Of that relaxation, 0.30 eV is the correction for the cell's size, mostly for the ions' polarisation beyond it. The motion and its forces are only those within the cell. By the forces that set off that motion, the phonons' mean energy is 81 meV, and so the Huang–Rhys factor is 11. That makes the band 0.64 eV wide at half its height in the cold, and 0.67 eV at 300 K. The two states' parabolas cross 0.50 eV up, which is the classical barrier to capture without light. Any error in DD-RSH-CAM's gap passes into these energies. Stiff modes rule the phonons' mean energy, so the Huang–Rhys factor is a lower bound. This isn't the light of a transition within Ru's own d or f shells, which wasn't calculated. This hybrid's light, as it's calculated here, wasn't checked against measurement.", "Where Ru has a partly filled d or f shell, its levels are less sure, since its starting structures and spins come from semilocal functionals, and a hybrid too can misplace such a shell.", "The charge +2 is stable by only 0.02 eV, which is within this method's error, so it may not be stable at all.", "The search can miss holes that are trapped on separate anions, and the hybrid was given a further start for them only where its notes say so, on one choice of atoms. So a state with several holes may lie lower than any here, by some tenths of an eV or more, which would move or add levels on the valence band's side."]}, "run_times": ["HSE06 single point, with a search for lower states, in our DFT code, 2 runs (78 atoms): 280 to 868 s each on 8 vCPUs (AMD EPYC).", "HSE06 relaxation, with a search for lower states, in our DFT code, 8 runs (78 atoms): 139 to 2,860 s each on 8 vCPUs (AMD EPYC, Intel Xeon).", "HSE06 band edges of the host in our DFT code (6 atoms): 11 s on 16 vCPUs (AMD EPYC).", "HSE06 relaxation of the host's own cell in our DFT code (6 atoms): 34 s on 8 vCPUs (Intel Xeon).", "HSE06 band edges of the host in our DFT code (6 atoms): 11 s on 8 vCPUs (AMD EPYC).", "DD-RSH-CAM single point, with a search for lower states, in our DFT code, 2 runs (78 atoms): 417 to 1,134 s each on 8 vCPUs (AMD EPYC).", "DD-RSH-CAM relaxation, with a search for lower states, in our DFT code, 8 runs (78 atoms): 310 to 10,895 s each on 8 vCPUs (AMD EPYC, Intel Xeon).", "DD-RSH-CAM band edges of the host in our DFT code (6 atoms): 13 s on 16 vCPUs (AMD EPYC).", "DD-RSH-CAM relaxation of the host's own cell in our DFT code (6 atoms): 21 s on 8 vCPUs (AMD EPYC).", "DD-RSH-CAM band edges of the host in our DFT code (6 atoms): 43 s on 8 vCPUs (Intel Xeon).", "HSE06 single point of a reference in our DFT code, 2 runs (2 atoms): 37 to 45 s each on 8 vCPUs (AMD EPYC).", "r²SCAN single point, with a search for lower states, in our DFT code, 8 runs (78 atoms): 48 to 504 s each on 8 vCPUs (AMD EPYC, Intel Xeon).", "r²SCAN single point of a reference in our DFT code, 2 runs (2 atoms): 6 to 10 s each on 8 vCPUs (AMD EPYC).", "G₀W₀ of the host in our DFT code (6 atoms): 21 s on 16 vCPUs (Intel Xeon).", "G₀W₀ of a doped supercell in our DFT code, 2 runs (78 atoms): 48 to 54 s each on 16 vCPUs (AMD EPYC)."]}